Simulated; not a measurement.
{"formula": "LiFePO4", "space_group": "Pnma", "property": "relaxed structure and ground state", "method": {"name": "PBEsol", "program": "VASP 6.6.1", "in_general": "The crystal is relaxed with density functional theory in VASP, a plane-wave PAW code, using PBEsol, a GGA functional, with spin. DFT starts from a learned potential's guess (PET-MAD or PET-OMat) where that lies near the starting structure, and from the starting structure too where the guess goes far. A few collinear magnetic orders are tried wherever a moment survives, and the relaxation keeps the starting symmetry unless such an order lowers it. All this is at 0 K, for perfectly ordered crystals, without zero-point energy, spin–orbit coupling, a Hubbard U or long-range dispersion forces. VASP gives the energies, forces and stresses, and our own optimiser moves the atoms and the cell, with the stress corrected for the finite cutoff."}, "values": {"volume_Å3_per_atom": 10.19, "density_g_per_cm3": 3.67, "formation_energy_eV_per_atom": -1.972, "band_gap_eV": 0.33, "least_direct_gap_eV": 0.33, "magnetic_order": "antiferromagnetic", "net_spin_moment_μB_per_formula_unit": 0.0, "largest_atomic_spin_moment_μB": 3.26}, "structure": {"cell": {"a": 10.217, "b": 5.975, "c": 4.673}, "sites": [["Li", "4a", 0, 0, 0], ["Fe", "4c", 0.2184, 0.25, 0.477], ["P", "4c", 0.4041, 0.25, 0.9245], ["O", "4c", 0.0436, 0.25, 0.7064], ["O", "4c", 0.4052, 0.25, 0.2524], ["O", "8d", 0.1689, 0.5442, 0.2908]], "relaxed_in": "PBEsol", "starting_structure": "a measured one from the Crystallography Open Database", "before_relaxation": {"space_group": "Pnma", "cell": {"a": 10.336, "b": 6.006, "c": 4.693}, "sites": [["Li", "4a", 0, 0, 0], ["Fe", "4c", 0.2178, 0.25, 0.4749], ["P", "4c", 0.4051, 0.25, 0.9184], ["O", "4c", 0.0426, 0.25, 0.7055], ["O", "4c", 0.4029, 0.25, 0.2431], ["O", "8d", 0.1657, 0.5468, 0.285]]}}, "measured": ["Measured at 293 K: a = 10.336 Å, b = 6.006 Å and c = 4.693 Å (Janssen et al., Chemistry of Materials, 2013; COD 4001845). The relaxed volume is 2.1% smaller. In the measured cell, the relaxed fractional coordinates put every atom within 0.05 Å of its measured place."], "notes_on_the_results": {"notes": ["Relaxed LiFePO₄: space group Pnma, 28 atoms in the primitive cell, 10.19 Å³ per atom, 3.67 g/cm³", "Neighbours: Li has 6 O (2 at 2.08, 2 at 2.12 and 2 at 2.21 Å) [LiO₆ octahedron, angles 71 to 109°]. Fe has 6 O at 2.03 to 2.23 Å [FeO₆ octahedron, uneven bonds, angles 67 to 120°]. P has 4 O (1 at 1.53, 1 at 1.55 and 2 at 1.57 Å). O1 has 1 P at 1.55 Å, 2 Li at 2.08 Å and 1 Fe at 2.08 Å. O2 has 1 P at 1.53 Å, 2 Li at 2.12 Å and 1 Fe at 2.18 Å. O3 has 1 P at 1.57 Å, 2 Fe at 2.03 and 2.23 Å and 1 Li at 2.21 Å. The shortest Li–Li distance is 2.99 Å, Li–Fe 3.24 Å and Fe–Fe 3.85 Å.", "Formation energy: −1.972 eV per atom, from bcc Li (space group Im-3m), hcp Fe (space group P6_3/mmc, antiferromagnetic in PBEsol, unlike the real metal; PBEsol puts this form 36 meV per atom lower than bcc Fe), black P (space group Cmce; measured enthalpies start from red P or else from white P, which lies higher) and O₂ molecules.", "Magnetism: antiferromagnetic, with no net moment. Spins are opposed in all of the Fe–Fe pairs at 3.85 Å and in none at 4.67 Å. The spins form alternating (010) layers, 3.0 Å apart. The moments within atomic spheres, whose radii are about 0.4 of each atom's shortest bond and so grow with it, are Fe ±3.26, O1 ±0.03 μB.", "This is the lowest state found from 14 collinear starts. On the structure relaxed from parallel spins, rougher runs with fewer k-points give the states these energies in meV per Fe, by the share of Fe–Fe pairs that are opposed: this order (all at 3.84 Å, none at 4.68 Å and none at 5.55 Å), −24; half at 3.84 Å, all at 4.68 Å and none at 5.55 Å, −23; half at 3.84 Å, all at 4.68 Å and all at 5.55 Å, −21; half at 3.84 Å, all at 4.68 Å and half at 5.55 Å, −21; parallel, 0. With each relaxed and with the full k-points, this state lies 25 meV per Fe below parallel spins. The list leaves out further states, from −17.6 up.", "Band gap (PBEsol): 0.33 eV, direct, at the zone-boundary point k = (0, 0.5, 0.5). Here k is in the reciprocal axes of the conventional cell."]}, "run_times": {"this_calculation": ["The learned potential PET-OMat, first guess at the structure, which DFT may not use (28 atoms): 9 s on 4 vCPUs (Intel Xeon).", "VASP, PBEsol single point, 19 runs: from 58 s (28 atoms, 36 k-points, light settings) to 13 min (56 atoms, 16 k-points, spin-polarised, light settings) on 32 vCPUs, summing to 1.7 h.", "The learned potential PET-OMat, finite-difference Hessian to precondition DFT's relaxation, 2 runs (28 atoms): 8 to 12 s each on 4 vCPUs (Intel Xeon).", "VASP, PBEsol relaxation, 2 runs (28 atoms, 36 k-points, spin-polarised): 7.2 min (5 steps) and 8.4 min (3 steps) on 32 vCPUs.", "VASP, PBEsol single point with band energies (28 atoms, 105 k-points, bands at 130 k-points, spin-polarised): 16 min on 32 vCPUs (AMD EPYC).", "Together these used 70 vCPU-hours."]}}